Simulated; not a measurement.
{"formula": "LaMg2P2", "space_group": "P-3m1", "property": "plasma frequency and Fermi velocity", "method": {"name": "r²SCAN", "program": "The DFT code and BoltzTraP2 26.3.1", "known_error": "In our tests on 28 metals, its plasma frequencies missed the measured ones by 13% in the median and were mostly too high, most of all in the magnets Fe and FeSn, at 1.7 and 2.6 times the measured."}, "notes": ["BoltzTraP2 interpolated the bands from 604 irreducible k-points. The sums over the Fermi surface are at 300 K, without spin–orbit coupling. The plasma frequency is Drude's, unscreened. All electrons are taken to have one mean free path λ, which isn't calculated. Correlations that make electrons heavier are left out."], "structure": {"cell": {"a": 4.255, "c": 7.122}, "sites": [["La", "1a", 0, 0, 0], ["Mg", "2d", "1/3", "2/3", 0.3671], ["P", "2d", "1/3", "2/3", 0.7375]], "relaxed_in": "r²SCAN", "starting_structure": "a calculated one from the Open Quantum Materials Database"}, "values": {"plasma_frequency_eV": 3.51, "rms_fermi_velocity_1e5_m_per_s": 5.73, "resistivity_times_mean_free_path_1e-16_ohm_m2": 23.2, "lowest_plasma_frequency_eV": 0.75, "highest_plasma_frequency_eV": 4.26, "resistivity_times_mean_free_path_along_best_axis_1e-16_ohm_m2": 15.7, "resistivity_times_mean_free_path_along_worst_axis_1e-16_ohm_m2": 511}, "ground_state": {"method": "r²SCAN", "program": "dft", "energy_above_hull_meV_per_atom": 0, "magnetic_order": "none"}, "notes_on_the_results": {"notes": ["The plasma frequency is 4.26 eV in the ab plane and 0.75 along c, with a root mean square of 3.51. On their own k-mesh, these sums have 0.32 states per eV and atom at the Fermi level.", "The resistivity times λ is 15.7 × 10⁻¹⁶ Ω m² in the ab plane and 511 along c, with a harmonic mean of 23.2."]}, "run_times": {"this_property": ["r²SCAN single point with band energies, 4 runs (5 atoms, 450 k-points): from 10 s (bands at 94 k-points) to 20 s (bands at 320 k-points) on 4 vCPUs (AMD EPYC), summing to 52 s.", "r²SCAN single point with band energies (5 atoms, 450 k-points, bands at 604 k-points): 8 s on 16 vCPUs (AMD EPYC).", "BoltzTraP2, band interpolation and Boltzmann transport, 3 runs (5 atoms, 2 bands): from 3 s (94 irreducible k-points) to 4 s (604 irreducible k-points) on 4 vCPUs, summing to 10 s.", "Together these used 6.3 vCPU-minutes."]}}